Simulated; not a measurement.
{"formula": "Pd2Cu", "space_group": "I4/mmm", "property": "orbital make-up of the electronic states", "method": {"name": "r²SCAN, with Löwdin's projections of the states", "program": "our DFT code", "known_error": "In our tests on 61 crystals, our DFT code and VASP agreed within 0.05 eV on a centre and 1 point on a share nine times in ten, but another choice of orbitals often changes a share by 10 to 60% of itself, and typically moves a centre by 0.1 eV, or by 0.3 for an early metal's d and 0.7 for a metal's p."}, "notes": ["Our DFT code projects the states on free atoms' orbitals, made orthogonal by Löwdin's method, and our own script averages over energy, so counts and shares are approximate.", "A shell's centre is the mean energy of the middle 80% of its filled states, over all its element's atoms, and its marks are the means around their 10% and 90% points. Its count includes its share of the bonds, so a formally empty shell has one too.", "Energies are from the Fermi level, and states are counted down to −12 eV. A shell may have gaps between its marks, so its centre is a mean and needn't be a level. Weight in a distant band can pull a mark far out, and the centre too.", "Densities of states are of both spins, and are converged to about 5%, except beside narrow peaks and in dips. Those at the Fermi level are averaged over about 0.1 eV, so beside a steep edge they take in its tail.", "The rest of the states lies in shells that aren't named, such as most elements' outer s, or in no orbital, as between the atoms. Most metals' empty p shells aren't projected on, so their neighbours' counts and shares take in part of that weight."], "values": {"filled_shells": {"Pd 4d": {"electrons_per_atom": 9.4, "centre_eV": -2.47, "lower_mark_eV": -4.5, "upper_mark_eV": -0.4}, "Cu 3d": {"electrons_per_atom": 9.8, "centre_eV": -2.05, "lower_mark_eV": -3.7, "upper_mark_eV": -0.7}}, "states_at_the_fermi_level_per_eV_per_atom": 0.96, "mean_states_per_eV_per_atom_in_ranges_from_the_fermi_level": {"−1.5 to 0 eV": 2.12, "−0.3 to 0 eV": 1.83, "0 to 0.3 eV": 0.51, "0 to 1.5 eV": 0.32}, "shares_at_the_fermi_level_percent": {"Pd 4d": 75, "Cu 3d": 17, "the rest": 8}, "states_at_the_fermi_level_per_eV_per_atom_of_its_element": {"Pd 4d": 1.08, "Cu 3d": 0.5}}, "structure": {"cell": {"a": 2.733, "c": 11.094}, "sites": [["Pd", "4e", 0, 0, 0.3411], ["Cu", "2a", 0, 0, 0]], "relaxed_in": "r²SCAN", "starting_structure": "a calculated one from the Alexandria database"}, "ground_state": {"method": "r²SCAN", "program": "our DFT code", "energy_above_hull_meV_per_atom": 0, "magnetic_order": "none"}, "notes_on_the_results": {"notes": ["Within 1.5 eV of the Fermi level the density of states, per eV and atom and averaged over about 0.1 eV, is highest (2.62) at −1.45 eV. Within 1.5 eV of the Fermi level it is lowest (0.24) at the upper end of that range."]}, "run_times": {"this_property": ["Our DFT code, r²SCAN single point with density of states (3 atoms, 13×13×13 k-mesh, 25×25×25 k-mesh for the density of states): 30 s on 4 vCPUs (AMD EPYC)."]}}